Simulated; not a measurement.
{"formula": "LaB4", "space_group": "P4/mbm", "property": "relaxed structure and ground state", "method": {"name": "rev-vdW-DF2", "program": "VASP 6.6.1", "in_general": "The crystal is relaxed with density functional theory in VASP, a plane-wave PAW code, using rev-vdW-DF2, a nonlocal van der Waals functional, with spin. DFT starts from a learned potential's guess (PET-MAD or PET-OMat) where that lies near the starting structure, and from the starting structure too where the guess goes far. A few collinear magnetic orders are tried wherever a moment survives, and the relaxation keeps the starting symmetry unless such an order lowers it. All this is at 0 K, for perfectly ordered crystals, without zero-point energy, spin–orbit coupling or a Hubbard U. VASP gives the energies, forces and stresses, and our own optimiser moves the atoms and the cell, with the stress corrected for the finite cutoff."}, "structure": {"cell": {"a": 7.295, "c": 4.172}, "sites": [["La", "4g", 0.184, 0.684, 0], ["B", "4e", 0, 0, 0.2055], ["B", "4h", 0.4113, 0.9113, 0.5], ["B", "8j", 0.0389, 0.1738, 0.5]], "relaxed_in": "rev-vdW-DF2", "starting_structure": "a measured one from the Crystallography Open Database", "before_relaxation": {"space_group": "P4/mbm", "cell": {"a": 7.324, "c": 4.181}, "sites": [["La", "4g", 0.1834, 0.6834, 0], ["B", "4e", 0, 0, 0.2088], ["B", "4h", 0.4116, 0.9116, 0.5], ["B", "8j", 0.0394, 0.1743, 0.5]]}}, "values": {"volume_Å3_per_atom": 11.1, "density_g_per_cm3": 5.45, "formation_energy_eV_per_atom": -0.594, "band_gap_eV": 0.0, "magnetic_order": "none"}, "measured": ["Measured at an unlisted temperature: a = 7.324 Å and c = 4.181 Å (Kato et al., Acta Crystallographica B, 1974; COD 2105437). The relaxed volume is 1.0% smaller. In the measured cell, the relaxed fractional coordinates put every atom within 0.02 Å of its measured place."], "notes_on_the_results": {"notes": ["Relaxed LaB₄: space group P4/mbm, 20 atoms in the primitive cell, 11.10 Å³ per atom, 5.45 g/cm³", "Neighbours: La has 18 B at 2.80 to 3.14 Å and 5 La (4 at 3.77 and 1 at 3.80 Å). B1 has 5 B (1 at 1.71 and 4 at 1.79 Å) and 4 La at 2.80 Å. B2 has 3 B (2 at 1.77 and 1 at 1.83 Å) and 6 La (4 at 2.96 and 2 at 3.14 Å). B3 has 5 B (1 at 1.77, 2 at 1.79 and 2 at 1.84 Å) and 4 La (2 at 2.84 and 2 at 2.91 Å).", "Formation energy: −0.594 eV per atom, from double hcp La (space group P6_3/mmc) and α-rhombohedral B (space group R-3m).", "Magnetism: no moments survive from a start with parallel spins.", "Band gap (rev-vdW-DF2): none, as the valence and conduction bands overlap, by at least 0.61 eV. The density of states at the Fermi level, averaged over about 0.1 eV, is 0.12 per eV per atom."]}, "run_times": {"this_calculation": ["VASP, rev-vdW-DF2 single point, 2 runs (20 atoms): 59 s (24 k-points, spin-polarised, light settings) and 91 s (192 k-points) on 32 vCPUs.", "The learned potential PET-OMat, finite-difference Hessian to precondition DFT's relaxation (20 atoms): 13 s on 4 vCPUs (AMD EPYC).", "VASP, rev-vdW-DF2 relaxation (20 atoms, 80 k-points, 4 steps): 3.0 min on 32 vCPUs (AMD EPYC).", "VASP, rev-vdW-DF2 single point with band energies (20 atoms, 192 k-points, bands at 302 k-points): 6.3 min on 32 vCPUs (Intel Xeon).", "Together these used 6.3 vCPU-hours."]}}